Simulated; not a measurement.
{"formula": "Ag2TeO4", "space_group": "Pbam", "property": "optical response and colour of a metal", "method": {"name": "r²SCAN", "program": "dft", "known_error": "In our tests on 21 metals, its reflectance near 633 nm missed the measured one by 4 percentage points in the median, but by 19 to 28 in copper, TiN and AuAl₂, and in an earlier test by 38 in VN."}, "notes": ["The spectrum is that of independent particles, without local fields or spin–orbit coupling. The free electrons' damping isn't calculated, but taken as 0.1 eV. The transitions between bands are smeared by 0.1 eV, and their lifetimes, which would smooth peaks and dips, are left out.", "A reflectance is a flat surface's at normal incidence, and the colour is that of its mirror reflection in daylight. They and ε are means over polarisations. The film is free-standing and has that mean ε, and the sunlight is AM1.5G. The sphere is far smaller than the wavelength, and a value for a range is a mean over photon energy.", "r²SCAN puts the filled d bands of Ag too high, so any transitions from them begin too low, in a true metal by some tenths of an eV.", "The remaining notes are on the crystal's structure and ground state.", "r²SCAN puts Cu's and Ag's filled d levels too high, so such a compound's gap is typically 0.8 to 1.5 eV too narrow, and can close."], "caution": "Some of these results are doubtful; see the notes after them.", "structure": {"cell": {"a": 5.646, "b": 10.852, "c": 3.078}, "sites": [["Ag", "4g", 0.0434, 0.3149, 0], ["Te", "2b", 0, 0, 0.5], ["O", "4g", 0.2178, 0.0418, 0], ["O", "4h", 0.119, 0.839, 0.5]], "relaxed_in": "r²SCAN", "starting_structure": "a calculated one from the Alexandria database"}, "values": {"unscreened_plasma_energy_of_free_electrons_eV": null, "polarisation_of_plasmon_and_onset": "none, as they are those of the mean ε", "lowest_plasmon_eV": null, "interband_onset_eV": 0.85, "reflectance_percent": {"450 nm": 15, "550 nm": 15, "633 nm": 17, "650 nm": 17}, "permittivity_at_633_nm": {"ε1": 5.0, "ε2": 2.0}, "interband_ε2": {"0.5 eV": 0.44, "0.75 eV": 0.63, "1 eV": 1.5, "1.25 eV": 1.6, "1.5 eV": 1.6, "2 eV": 2.0, "3 eV": 1.4, "5 eV": 2.4}, "colour_CIELAB": {"L*": 46, "a*": 4, "b*": 0, "C*": 4}, "sunlight_absorbed_by_an_opaque_piece_percent": 83, "daylight_through_a_10_nm_film_percent": 82, "width_of_hyperbolic_range_eV": 0.0, "absorption_of_a_small_sphere_in_water_um2_per_um3": {"400 to 700 nm": 5.3, "700 to 1350 nm": 2.7}, "mean_interband_ε2_from_800_to_2500_nm": 1.2}, "ground_state": {"method": "r²SCAN", "program": "dft", "energy_above_hull_meV_per_atom": 44, "magnetic_order": "none"}, "notes_on_the_results": {"notes": ["In this method it is a semimetal, whose few free carriers depend on how the Fermi level is smeared. Their plasma energy comes out about 0.4 eV (0.4 along a, 0.4 along b and 0.5 along c), which is too rough to count as a value, and the plasmon gets none either.", "Up to 8 eV, the mean ε₂ of the transitions between bands has local peaks of 2.0 at 2.0 eV, 2.5 at 4.2 eV, 2.6 at 5.1 eV and 4.4 at 7.2 eV. It first reaches 1 at 0.85 eV.", "At 633 nm, depending on the polarisation, it reflects 16% along a, 17% along b and 19% along c, a contrast of 2 points by the unrounded values.", "Between 0.5 and 5 eV, a small sphere of it in water absorbs with its most prominent peak at 2.08 eV, where its cross-section for each volume is 6.4 μm² per μm³ and ε is 3.3 + 2.7i for the polarisation that absorbs most. By 5 eV that cross-section has risen further, to 18. The sphere's plasmon needs ε₁ near −3.5 and a small ε₂.", "The remaining notes are on the crystal's structure and ground state.", "The crystal lies 44 meV per atom above another structure of this formula, one from the Materials Project in space group C2/c."]}, "run_times": {"this_property": ["r²SCAN single point with independent-particle optics (14 atoms, 324 k-points, 162-point k-mesh for the optics, 138 bands, k·p interpolation between the k-points): 1.8 min on 4 vCPUs (AMD EPYC)."]}}